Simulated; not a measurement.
{"formula": "CsZn2InCl8", "space_group": "R-3", "property": "refractive index and optical absorption", "method": {"name": "r²SCAN+rVV10 by independent particles, moved to HSE06's gap, without excitons, local fields, phonons or spin–orbit coupling", "program": "dft", "known_error": "In our tests on 54 crystals with direct gaps over 1.2 eV, it missed the refractive index measured below the gap by 3% on average, while Abbe numbers were about a quarter too high, and absorption near the edge was often only half the measured."}, "notes": ["The onsets share the error of HSE06's gap. In our tests on 31 oxides and halides of Zn, Cd, Ga, In, Ge, Sn or Sb, HSE06's gap was nearly always narrower than the measured one, by 0.55 eV on average.", "The remaining notes are on the crystal's structure and ground state.", "The gap of a halide in r²SCAN+rVV10 is typically 25 to 35% too narrow, by our tests."], "caution": "The crystal's structure or ground state is in some doubt; see the notes after the results.", "values": {"refractive_index_at_long_wavelengths": 1.79, "electronic_permittivity": 3.21, "refractive_index_at_589_nm": 1.82, "refractive_index_at_589_nm_by_polarisation": {"across c": 1.82, "along c": 1.83}, "birefringence_at_long_wavelengths": 0.004, "birefringence_at_589_nm": 0.006, "abbe_number": 34, "onset_of_direct_absorption_at_1_per_μm_eV": 4.11, "onset_above_band_gap_eV": 0.17, "onset_of_direct_absorption_at_10_per_μm_eV": 4.94, "direct_absorption_at_589_nm_per_μm": 0, "efficiency_of_an_ideal_solar_cell_0.5_μm_thick_by_direct_absorption_percent": 0.0}, "structure": {"cell": {"a": 6.28, "c": 27.407}, "sites": [["Cs", "3a", 0, 0, 0], ["Zn", "6c", 0, 0, 0.2475], ["In", "3b", 0, 0, 0.5], ["Cl", "6c", 0, 0, 0.3273], ["Cl", "18f", -0.0026, 0.3449, 0.2199]], "relaxed_in": "r²SCAN+rVV10", "starting_structure": "a calculated one from the Alexandria database"}, "ground_state": {"method": "r²SCAN+rVV10", "program": "dft", "energy_above_hull_meV_per_atom": 28, "magnetic_order": "none"}, "notes_on_the_results": {"notes": ["Every transition is moved up by 0.84 eV, which makes the least direct gap 3.99 eV, as in HSE06. The band gap in HSE06 is 3.95 eV, and without phonons nothing is absorbed between the two.", "The transition across r²SCAN+rVV10's least direct gap, at Γ, is weak: its Kane energy 2|p|²/m is 0.50 eV, as a mean over polarisations (0.75 across c and 0.00 along c). That is summed over the 2 transitions within about 0.03 eV of the lowest. The first transition at that point whose mean Kane energy is 1 eV or more lies 0.57 eV higher.", "Some polarisation reaches 1 per μm at 4.04 eV, and at 4.32 eV all of them do, a spread of 0.28 eV. By axis, it is first reached at 4.04 eV across c and 4.32 eV along c.", "Up to 11 eV, the mean ε₂, smoothed by 0.1 eV, has peaks of 1.1 at 5.2 eV, 4.0 at 7.7 eV and 5.0 at 9.9 eV.", "The remaining notes are on the crystal's structure and ground state.", "The crystal's relaxation moved far from the starting structure."]}, "run_times": {"this_property": ["HSE06 single point with band energies (12 atoms, 25 k-points, bands at 6 k-points): 28 s on 16 vCPUs (Intel Xeon).", "r²SCAN+rVV10 single point with independent-particle optics (12 atoms, 64 k-points, 108 bands, k·p interpolation between the k-points): 66 s on 4 vCPUs (Intel Xeon).", "r²SCAN+rVV10 single point with independent-particle optics (12 atoms, 64 k-points, 1 k-point for the optics, 25 empty bands): 47 s on 4 vCPUs (Intel Xeon).", "Together these used 15 vCPU-minutes."]}}